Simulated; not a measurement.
{"step": "Al(CH3)3Cl* → Al(CH3)2Cl* + CH3*", "face": "Mo(111)", "about": "Part of a network of reactions for the thermal atomic layer deposition of Mo on itself. The slab was cut from the crystal at rev-vdW-DF2's lattice (a = 3.149 Å), and is 9.7 Å thick, with its lowest 50% of atoms held. In rev-vdW-DF2 its surface energy is 8% above that of the lowest face that was tried, (110). In rev-vdW-DF2's tests of this slab with Cl, CO and an adatom, a finer k-mesh than the energies' moved an energy of adsorption by up to 0.03 eV (1.5%), a wider cell (where the site was the same) by 0.010 eV (0.6%), and more held layers by 0.06 eV (3.7%), where the percentages are of those energies' mean size.", "method": "Plane-wave PAW DFT in our DFT code. rev-vdW-DF2 made the structures and vibrations, from starts that learned potentials proposed, and r²SCAN+rVV10, optB88-vdW and RPBE are single points on those structures. optB88-vdW is close kin to rev-vdW-DF2, so their agreement shows little, and RPBE has no dispersion, so it binds large fragments too weakly. A star marks what is adsorbed. Each fragment is alone in its cell on a clean face, where a film that grows is crowded and rough. Energies are electronic, with no zero-point energy unless they say so. The slab is Mo84, with its lowest 42 atoms held, in a cell of 1.20 nm² by 30 Å, with a dipole correction. Its k-mesh is 2×2 shifted for structures and 3×3 shifted for energies, which are extrapolated from a Gaussian smearing of 0.2 eV. Each energy had a search for lower electronic states. rev-vdW-DF2's also tested for a magnet, and the other methods have spin only where it found one. Wavenumbers are with the slab held still, so by the reduced mass the stretch of a bond to one of its atoms is too low, by up to about half where that atom is much the lighter. Reactants and products are each at their lowest found, and apart, from runs that aren't among those timed here. For a metal complex that any cycle doses, a whole silane, H2, O2, O3 and N2O, that is only among the forms in which it lands from the gas. Atoms count as bonded within 1.22 times the sum of their covalent radii plus 0.1 Å, and hollows of different stacking aren't told apart.", "search": "The learned potential PET-MAD began 18 scans and 40 guesses with the bonds half made, and refined the lowest, which it also tried at 24 other places. Another learned potential climbed from 32 copies of the lowest tops. DFT tried 2 of the lowest paths, and a lower one may exist. Moves between sites and conformers are taken to be faster than the step. One calculator jumped between all these structures, which is the likely cause of any warning on its trajectory's energy.", "known_errors": ["Against 15 barriers of small molecules on Ru, Rh, Ir and NiAl, derived from measurements (three are those of functionals that match molecular beams, one of them RPBE), the mean absolute error was 0.41 eV (46% of the mean size) in rev-vdW-DF2, 0.50 (55%) in r²SCAN+rVV10, 0.35 (39%) in optB88-vdW and 0.16 (18%) in RPBE. On average rev-vdW-DF2 put the 7 from the gas 0.56 eV (77%) too low, the 5 splittings on the surface 0.29 eV (31%) too low and the 3 recombinations 0.28 eV (22%) too high. In rev-vdW-DF2, 29 differences between them of over 0.2 eV (0.87 on average) were 58% off, and 86% had the right sign. So rev-vdW-DF2 missed our pass mark (0.2 eV and 25%, with differences under 50% off and 85% right in sign). RPBE met it. Trends between faces are barely tested. No measured case had a halogen, a precursor or a large ligand, or was on Mo or a silicide.", "In all 26 whole reactions that were checked against tabulated enthalpies (of metal halides, carbonyls and RuO₄), all four methods put the way from the gaseous precursor to the film too far uphill, by a mean 1.6 to 1.9 eV a molecule (47% to 57% of the mean size). Their spread doesn't show this error, and how it's shared among the steps is unknown.", "A random 162 steps were searched again on PET-MAD alone, about three times as hard and from another seed. In rev-vdW-DF2 its top was over 0.1 eV lower (about 14% of a typical barrier) in 24, and that much higher in 11. Only 10 of the lower ones were converged saddles that lead to the products, and those were at most 0.5 eV lower.", "As a test of the program alone, VASP made r²SCAN+rVV10 single points on the same structures for 1099 steps of smaller fragments without spin. Its barriers differed from our DFT code's by a mean 0.004 eV (0.6% of their mean size), and by at most 0.03."], "outcome": "The top is a saddle that was converged on DFT's forces, with a negative curvature along its mode. DFT relaxations from its two sides gave the structures before and after it. Those could stop at 0.05 eV/Å, so either may be a shelf and no true minimum.", "top_above_the_reactants_eV": {"rev-vdW-DF2": 0.04, "r²SCAN+rVV10": 0.07, "optB88-vdW": 0.01, "RPBE": 0.02, "range": "0.06 eV, of values near zero (0.06 eV without RPBE)"}, "reaction_energy_eV": {"rev-vdW-DF2": -1.49, "r²SCAN+rVV10": -1.73, "optB88-vdW": -1.36, "RPBE": -1.37, "range": "0.37 eV, 25% of their mean size (0.37 eV without RPBE)", "signs": "agree"}, "rates": {"about": "By transition-state theory, at kT/h over the highest in free energy of the top and the two sides, with no tunnelling, diffusion or count of equivalent paths. Where two fragments meet, a constant is per site, and is to be multiplied by both coverages. The adsorbate's atoms vibrate harmonically on a rigid slab, with imaginary modes and those under 50 cm⁻¹ raised to that, which understates the entropy of what is loosely bound.", "°C": [200, 300, 400], "forward": {"rev-vdW-DF2_zero_point_change_to_the_top_eV": -0.01, "rev-vdW-DF2_prefactor_over_the_top_at_300_°C_per_s": "4.4e+12", "log10_rate_constant_per_s": {"rev-vdW-DF2": [12.3, 12.4, 12.4], "r²SCAN+rVV10": [11.9, 12.1, 12.2], "optB88-vdW": [12.5, 12.6, 12.6], "RPBE": [12.5, 12.6, 12.6], "range": [0.6, 0.5, 0.4], "range_without_RPBE": [0.6, 0.5, 0.4]}}, "backward": {"rev-vdW-DF2_zero_point_change_to_the_top_eV": 0.02, "rev-vdW-DF2_prefactor_over_the_top_at_300_°C_per_s": "1.7e+13", "log10_rate_constant_per_s": {"rev-vdW-DF2": [-3.3, -0.4, 1.6], "r²SCAN+rVV10": [-6.2, -2.8, -0.4], "optB88-vdW": [-1.7, 1.0, 2.8], "RPBE": [-1.7, 0.9, 2.8], "range": [4.5, 3.8, 3.2], "range_without_RPBE": [4.5, 3.8, 3.2]}}}, "in_rev-vdW-DF2": {"apart": {"Al(CH3)3Cl*": "Al to 3 Mo; C to 1 Mo (×2); H to 1 Mo; Cl to 1 Mo", "Al(CH3)2Cl*": "Al to 7 Mo; C to 1 Mo (×2); Cl to 1 Mo", "CH3*": "C to 3 Mo"}, "along_the_path": {"before": {"eV_against_the_top_on_the_structures_mesh": -0.03, "parting_Al1–C10_Å": 2.37, "bonded": "Al to 3 Mo; C to 1 Mo (×2); Cl to 1 Mo"}, "top": {"eV_against_the_top_on_the_structures_mesh": 0.0, "parting_Al1–C10_Å": 2.85, "bonded": "Al to 3 Mo; C to 1 Mo (×2); Cl to 1 Mo"}, "after": {"eV_against_the_top_on_the_structures_mesh": -1.39, "parting_Al1–C10_Å": 3.48, "bonded": "Al to 7 Mo; C to 1 Mo (×2); C to 3 Mo; H to 1 Mo (×2); Cl to 1 Mo"}}, "at_the_top": {"bonds_to_the_slab_Å": {"Al1–Mo(s)": [2.8, 2.87, 2.98], "C6–Mo(s)": [2.19], "C10–Mo(s)": [2.17], "Cl14–Mo(s)": [2.47]}, "own_bonds_Å": {"Al1–C2": 1.99, "Al1–C6": 2.26, "Al1–Cl14": 2.47}, "bader_charge_e": -0.8, "bader_charges_e": {"Al1": 1.66, "C2": -0.67, "C6": -0.67, "C10": -0.46, "Cl14": -0.73}, "work_function_eV": {"clean": 4.27, "with_it": 4.42}, "d_band_centre_of_the_bonded_atoms_when_clean_eV": -0.13, "largest_move_of_a_slab_atom_Å": 0.15, "wavenumbers_cm-1": "84i 57 67 95 104 122 153 167 175 197 217 236 246 255 306 356 402 423 530 562 584 608 644 701 1092 1158 1177 1329 1336 1355 1371 1405 1414 2690 2861 2921 2925 2932 2992 3017 3027 3040", "structure_Å": "Al1 0.00 0.00 1.84; C2 -0.82 0.43 3.60; H3 -0.11 0.33 4.43; H4 -1.24 1.45 3.64; H5 -1.65 -0.27 3.79; C6 -0.27 -2.20 2.27; H7 0.14 -3.16 1.86; H8 0.35 -2.00 3.16; H9 -1.31 -2.38 2.61; C10 0.78 2.72 2.19; H11 -0.16 3.14 2.61; H12 1.24 2.07 2.95; H13 1.48 3.55 1.99; Cl14 2.41 -0.32 2.27; Mo(s) -1.40 0.41 -0.63; Mo(s) -0.63 -2.11 0.12; Mo(s) 0.23 2.42 0.12; Mo(s) 3.54 -0.55 0.09"}}, "run_times": ["a search for a fragment's poses with the learned potential PET-MAD (98 atoms): 675 s on 16 vCPUs (Intel Xeon).", "a search for a step's saddles with the learned potential PET-MAD (98 atoms): 3,749 s on 16 vCPUs (Intel Xeon).", "rev-vdW-DF2 search for a saddle and its ends in our DFT code, with the learned potential PET-MAD choosing the steps, 2 runs (98 atoms): 1,183 to 2,238 s each on 16 vCPUs (AMD EPYC).", "rev-vdW-DF2 relaxation of a slab in our DFT code (84 atoms): 71 s on 16 vCPUs (Intel Xeon).", "rev-vdW-DF2 single point on a slab in our DFT code, with a search for lower electronic states, 2 runs (84 atoms): 34 to 579 s each on 16 vCPUs (AMD EPYC).", "r²SCAN+rVV10 single point on a slab in our DFT code, with a search for lower electronic states, 2 runs (84 to 98 atoms): 288 to 339 s each on 16 vCPUs (AMD EPYC).", "optB88-vdW single point on a slab in our DFT code, with a search for lower electronic states, 2 runs (84 to 98 atoms): 195 to 317 s each on 16 vCPUs (Intel Xeon).", "RPBE single point on a slab in our DFT code, with a search for lower electronic states, 2 runs (84 to 98 atoms): 67 to 315 s each on 16 vCPUs (AMD EPYC, Intel Xeon).", "searches for saddles and their ends with a learned potential, and not DFT (98 atoms): 15 s on one shared H100.", "a run of our DFT code that needed more memory (98 atoms): 2,184 s on 16 vCPUs (Intel Xeon).", "rev-vdW-DF2 single point on a slab in our DFT code, with a search for lower electronic states (98 atoms): 350 s on 32 vCPUs (AMD EPYC).", "rev-vdW-DF2 force constants of an adsorbate by finite differences in our DFT code, 3 runs (98 atoms): 1,013 to 1,665 s each on 16 vCPUs (Intel Xeon)."]}